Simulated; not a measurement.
{"formula": "Tl2RuBr2F4", "space_group": "P-1", "property": "refractive index and optical absorption", "method": {"name": "r²SCAN by independent particles, moved to HSE06's gap, without excitons, local fields, phonons or spin–orbit coupling", "program": "dft", "known_error": "We have no test on magnets, and in our tests on 54 other crystals with direct gaps over 1.2 eV, it missed the refractive index measured below the gap by 3% on average."}, "notes": ["Spin–orbit coupling, which is left out, may change the gap and this spectrum.", "The onsets share the error of HSE06's gap. In our one test on a magnet of a 4d or 5d metal HSE06's gap was about 2 eV wider than the measured one, and in 44 magnetic insulators of 3d metals it missed by 0.7 eV on average.", "The remaining notes are on the crystal's structure and ground state.", "The magnetic orders were compared without spin–orbit coupling, which is strong on Ru, and can change which is lowest.", "r²SCAN can choose the wrong magnetic order, or give one to a crystal that really has none."], "caution": "Some of these results are doubtful; see the notes after them.", "structure": {"cell": {"a": 6.309, "b": 6.494, "c": 6.591, "alpha": 92.61, "beta": 115.16, "gamma": 113.99}, "sites": [["Tl", "2i", 0.4924, 0.2811, 0.7281], ["Ru", "1a", 0, 0, 0], ["Br", "2i", 0.0732, 0.7519, 0.7629], ["F", "2i", 0.2533, 0.9807, 0.2757], ["F", "2i", 0.2818, 0.2808, 0.0015]], "relaxed_in": "r²SCAN", "starting_structure": "a calculated one from the Alexandria database"}, "values": {"refractive_index_at_long_wavelengths": 2.02, "electronic_permittivity": 4.09, "refractive_index_at_589_nm": 1.89, "refractive_index_at_589_nm_by_polarisation": {"at 59° from b": 1.51, "at 18° from c": 1.92, "at 33° from a": 2.17}, "birefringence_at_long_wavelengths": 0.235, "birefringence_at_589_nm": 0.654, "abbe_number": null, "onset_of_direct_absorption_at_1_per_μm_eV": 1.74, "onset_above_band_gap_eV": 0.05, "onset_of_direct_absorption_at_10_per_μm_eV": 1.77, "direct_absorption_at_589_nm_per_μm": 0.034, "efficiency_of_an_ideal_solar_cell_0.5_μm_thick_by_direct_absorption_percent": 21.0}, "ground_state": {"method": "r²SCAN", "program": "dft", "energy_above_hull_meV_per_atom": 0, "magnetic_order": "antiferromagnetic"}, "notes_on_the_results": {"notes": ["Every transition is moved up by 1.26 eV, which makes the least direct gap 1.74 eV, as in HSE06. The band gap in HSE06 is 1.70 eV, and without phonons nothing is absorbed between the two.", "The transition across r²SCAN's least direct gap is weak: its Kane energy 2|p|²/m is 0.05 eV, as a mean over polarisations. That is summed over the 2 transitions within about 0.03 eV of the lowest. No transition at that point up to 3.0 eV higher has a mean Kane energy of 1 eV. But absorption is strong just above that gap, so the transition across the least direct gap doesn't describe the edge.", "The polarisations' onsets lie close together: their spread, from where one reaches 1 per μm to where all do, is 0.02 eV.", "Up to 9 eV, the mean ε₂, smoothed by 0.1 eV, has 7 peaks, of which the lowest in energy and the most prominent are 0.56 at 2.3 eV, 1.9 at 2.9 eV, 4.2 at 5.7 eV and 3.9 at 6.7 eV.", "Light of 589 nm lies above the direct gap, so the index there is the real part of a complex one, which we haven't tested and which can change fast with the wavelength. The mean index rises by 0.4644 from 656 to 486 nm, for an Abbe number of 1.9, which doesn't count, since the crystal absorbs at or near those wavelengths.", "Sunlight (AM1.5G) offers 22.5 mA/cm² above the band gap of 1.70 eV, of which a film 500 nm thick on a mirror, with no reflection at its front, absorbs 16.4. With only the radiative loss of a perfect absorber with that gap, a film's efficiency would be 21.0%. That is as uncertain as the absorption near the edge.", "The shift exceeds the gap that it corrects, so the strength of the absorption near the edge is uncertain. Where that absorption is strong, the index is uncertain too, even at long wavelengths. In a magnet one shift for all transitions is crude, and those within an ion's own shell, which colour many such crystals, are missing. With Tl, spin–orbit coupling could lower the edge by anything from almost nothing to about 1.2 eV, and no value from this spectrum is corrected for that. If p, d or f levels of Tl form a band edge, spin–orbit coupling mixes them, which can brighten a weak or forbidden transition, though not one that parity forbids.", "The remaining notes are on the crystal's structure and ground state.", "The crystal's relaxation began in space group I4/mmm with 9 atoms in the primitive cell, and didn't keep that symmetry.", "The ground state's band edges weren't searched for again with spin–orbit coupling, so its gap with that may be too wide.", "Without a U, the gap in r²SCAN of a compound with moments on an open d shell can be several times too narrow."]}, "run_times": {"this_property": ["HSE06 single point with band energies (36 atoms, 6 k-points, bands at 9 k-points, spin-polarised): 97 s on 32 vCPUs (Intel Xeon).", "r²SCAN single point with independent-particle optics (36 atoms, 48 k-points, 346 bands, k·p interpolation between the k-points, spin-polarised): 3.7 min on 16 vCPUs (AMD EPYC).", "r²SCAN single point with independent-particle optics (36 atoms, 48 k-points, 1 k-point for the optics, 65 empty bands, spin-polarised): 2.9 min on 16 vCPUs (Intel Xeon).", "Together these used 2.6 vCPU-hours."]}}